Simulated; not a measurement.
{"stack_from_the_bottom_up": "Si-terminated NiSi2(111) | about 7.5 Cl atoms per nm² | Si-terminated NiSi2(111)", "subject": "The electrical resistance and the adhesion of a join that holds foreign atoms, such as an etch, a precursor or the air leaves, as at the floor of a via in a chip's wiring.", "series": ["Conductors on both sides of about 7.5 Cl atoms per nm² (what changes is the conductor)", "About 7.5 foreign atoms per nm² between two crystals of Si-terminated NiSi2(111) (what changes is their element)"], "method": {"structure": "Plane-wave PAW r²SCAN in our DFT code, at 0 K, with a smooth cutoff centred on 480 eV and no spin–orbit coupling. The slab has 125 atoms and 63 Å², with vacuum beyond it and a dipole correction. Its crystals share one plane lattice, at which each bulk was relaxed along the normal. Each lead's outer planes keep that bulk's spacing, and the upper ones move as one block. The rest was relaxed with 14 k-points in the plane and 0.2 eV of Gaussian smearing, without spin.", "search": "The learned potentials PET-MAD-XS and PET-MAD proposed forms, in 855 relaxations and short anneals. Those varied each crystal's translation and twin, the foreign atoms' places, those of a compound's unlike atoms, and the number of each lead's atoms at its face (by whole formula units), which come from or go to its bulk. 2 of 4 independent searches ended within 0.01 J/m² of PET-MAD's lowest. r²SCAN relaxed 14 forms, and the lowest that kept both leads' crystals whole is given, whose start PET-MAD had put 0.04 J/m² over its own. The faces, their orientation and the repeat were chosen, and the foreign atoms were kept at the join and from forming a gas's molecules, so their loss wasn't tried.", "resistance": "Landauer transmission at zero bias between two semi-infinite perfect crystals, from plane-wave PAW DFT in our DFT code, in r²SCAN, PBEsol and LAK (the meta-GGA of Lebeda, Aschebrock and Kümmel), all on one structure. The junction's potential comes from a slab of 215 atoms, with about 15 Å or more of each crystal, k-points that span 38 Å or more, a Gaussian smearing of 0.1 eV and no search for lower electronic states. Each crystal's potential comes from a bulk run of its own. The plane waves fade out smoothly around 480 eV in r²SCAN, 390 eV in PBEsol and 570 eV in LAK. The conductance per area, G, is averaged over the electrons' energies at 300 K, with the atoms at rest, and is summed over 82 inequivalent k-points in r²SCAN, on a fixed mesh of 16×10. With G₁ and G₂ the perfect crystals' ballistic conductances, the specific resistance is 1/G − (1/G₁ + 1/G₂)/2, a formula that takes the arriving electrons' directions to be randomised. 1 fΩ m² is 10⁻¹⁵ Ω m².", "adhesion": "The work of separation is the least that was found for a cut at the join, with the foreign atoms free to take any place on either face, so a fast crack may need more. The leads' atoms only relax after each such move, though that can rebuild a face. None comes from or goes to the bulk on parting, so the faces keep any vacancies of the join. The potentials relaxed 687 partings, and r²SCAN their best 6. Those came from two independent searches, whose works agreed within 0.01 J/m². They tried other places for the foreign atoms only in cuts that ran among them or within about a plane of the nearest, though then from any depth, and only relaxed the other cuts. Each half keeps the stack's plane lattice, and was shaken and relaxed by r²SCAN, with no other search for reconstructions. The energies are single points with 28 k-points and 0.15 eV of smearing, extrapolated to none, each with a search for lower electronic states, which tries other magnetic orders in r²SCAN only. PBEsol and RPBE use r²SCAN's structures, scaled evenly to their own mean volume of the two leads."}, "checks_and_errors": {"resistance": "This method missed its lab check. On sharp joins of 27 pairs of elemental metals, the main method differed from the resistances measured in cold, mostly sputtered multilayers by a factor of 1.8 on average, with 16 too high, and several off by over threefold. A magnet counted by a quarter of the sum of its two spins' resistances. Without the 4 pairs that mix most in those samples the mean factor was 1.6. Where two pairs' measurements differ by over 75%, it ordered them rightly 83% of the time. Through a layer of h-BN it was many orders of magnitude under the one measurement, whose transferred sheet may not have been in clean contact. We found no usable measurement for a conducting liner, a residue or a compound's join. As a second code, SIESTA with TBtrans repeated 88 of our smaller junctions in PBEsol, on the same structures and by the same formula. Of those, 53 had a liner or residue, and 81 were drawn at random. It gave no result on 2 more. It hadn't finished 2 more. Our DFT code's whole resistance differed from SIESTA's by a median 1.9%, and by at most 17%.", "adhesion": "Works of adhesion missed our lab check, on 12 similar pairs, nearly all with Cu. Clean cells at 0 K differed from the measurements, most of which were made hot, by 99% of their size on average (10 too high).", "our_tests_of_these_stacks": "In 12 stacks, longer leads with refined k-points moved the resistance by under 4%, but by 9% through graphene. In eight, denser k-points moved the work by under 1%. The structure is far less sure. Nearly tied forms have differed twofold in resistance. In ten such joins a repeat of 1.6 to 2 times the area, with nearly the same amount, changed the resistance by a median 11% and by up to 33%. It changed the work by a median 11% and by up to 43%, except that the weakest join's doubled. Those changes include any misses of the searches. In 12 drawn at random, a search of twice the effort from another seed ended over 0.01 J/m² lower twice and higher twice, by up to 0.09 J/m² (about 4% of a typical work). ", "limits": "A join with foreign atoms is in the lowest form that was found with the conductors' faces free to rearrange, and not as a process would leave it. Leads of one conductor are aligned or twinned, so their clean join has no ordinary grain boundary and little or no resistance, whereas two conductors' has its own. The repeat is too small for wide islands. Semilocal functionals can make an oxide or a halide conduct too well."}, "layers_in_r²SCAN": {"lower NiSi2": {"crystal": "fluorite", "surface_cells": 5, "principal_strains_in_the_plane_percent": [0.0, 0.0], "strain_along_the_normal_percent": 0.0}, "Cl": {"atoms": {"Cl": 5}, "atoms_per_nm2": 8.0, "range_of_their_heights_A": 1.37}, "upper NiSi2": {"crystal": "fluorite", "surface_cells": 5, "principal_strains_in_the_plane_percent": [0.0, 0.0], "strain_along_the_normal_percent": 0.0, "least_angle_between_its_closest_rows_and_those_of_the_crystal_below_deg": 0, "orientation": "the lower lead's"}, "the_conductor's_atoms_at_the_join_beyond_two_perfect_faces": 0}, "resistance": {"by_method": {"r²SCAN": {"specific_resistance_fOhm_m2": 55.0, "conductance_per_fOhm_m2": 0.01763, "perfect_crystal's_ballistic_conductance_per_fOhm_m2": 0.571, "percent_of_channels_reflected": 96.9, "change_in_the_resistance_on_every_other_k_point_percent": -5.5}, "PBEsol": {"specific_resistance_fOhm_m2": 43.8, "conductance_per_fOhm_m2": 0.02201, "perfect_crystal's_ballistic_conductance_per_fOhm_m2": 0.611, "percent_of_channels_reflected": 96.4, "change_in_the_resistance_on_every_other_k_point_percent": 0.3}, "LAK": {"specific_resistance_fOhm_m2": 55.8, "conductance_per_fOhm_m2": 0.01735, "perfect_crystal's_ballistic_conductance_per_fOhm_m2": 0.551, "percent_of_channels_reflected": 96.9, "program's_estimate_of_the_k_sum's_error_in_the_conductance_percent": 1.0}}, "range_across_methods_as_percent_of_their_mean": 23.3, "what_it_adds_to_a_via_of_10_by_10_nm_in_r²SCAN_ohm": 550}, "adhesion": {"the weakest cut": {"work_of_separation_J_m2": {"r²SCAN": 0.06, "PBEsol": 0.04, "RPBE": -0.06}, "Cl_atoms_on_each_half": {"lower": 2, "upper": 3}, "outer_layers_of_each_relaxed_half_ending_at_its_face": {"lower": "5 Si / 5 Ni / 5 Si / 2 Cl", "upper": "5 Si / 5 Ni / 5 Si / 3 Cl"}, "work_functions_of_the_parted_faces_in_r²SCAN_eV": {"lower half": 5.38, "upper half": 5.64}}}, "other_low_forms": [{"r²SCAN_energy_over_the_given_form_J_m2": 0.004, "r²SCAN_specific_resistance_fOhm_m2": 72.3}, {"r²SCAN_energy_over_the_given_form_J_m2": 0.004, "r²SCAN_specific_resistance_fOhm_m2": 72.8}], "with_copper_for_comparison": {"Cu(111) | about 7.5 Cl atoms per nm² | Cu(111)": {"specific_resistance_fOhm_m2": {"r²SCAN": 3.69, "PBEsol": 2.92, "LAK": 4.34}, "work_of_separation_J_m2": {"r²SCAN": 0.26, "PBEsol": 0.26, "RPBE": -0.12}}}, "bonds_and_charges_in_r²SCAN": {"Cl": {"its_atoms": {"Cl": {"atoms": 5, "mean_bader_charge_e": -0.76}}, "their_neighbours": {"Cl-Si": {"shortest_A": 2.07, "within_2.56_A": {"for_each_atom": 1.0, "mean_A": 2.07}}, "Cl-Cl": {"shortest_A": 3.8}, "Cl-Ni": {"shortest_A": 3.63}}, "the_leads'_atoms_that_it_touches_beyond_that_range": {"Si": {"atoms": 5, "mean_bader_charge_e": 1.0}}}, "the leads' deeper relaxed planes": {"lower NiSi2": {"Si": {"atoms": 15, "mean_bader_charge_e": 0.55}, "Ni": {"atoms": 5, "mean_bader_charge_e": -1.01}}, "upper NiSi2": {"Si": {"atoms": 15, "mean_bader_charge_e": 0.55}, "Ni": {"atoms": 5, "mean_bader_charge_e": -1.01}}}, "net_bader_charge_e_per_nm2": {"Cl": -6.1}}, "notes": ["From the bottom up, the repeat's layers of atoms around the Cl are 5 Si / 5 Ni / 5 Si / 2 Cl / 3 Cl / 5 Si / 5 Ni / 5 Si, with 0.7, 0.8, 2.1, 1.4, 2.1, 0.8 and 0.6 Å between their mean heights. One plane there is crossed by no bond of under 2.68 Å between the leads' atoms.", "A small or negative work, as in r²SCAN, PBEsol and RPBE, is unsure, since these methods have no long-range dispersion and only r²SCAN relaxed the gap. A negative one can mean that the rearranged halves lie lower, or that the faces repel at that gap in that method."], "structure": {"about": "The relaxed slab. Its first 30 atoms and its next 30 are perfect crystal, which the lower and the upper lead continue.", "cell_A": [[6.5966, 0.0, 0.0], [-3.2983, 9.5214, 0.0], [0.0, 0.0, 43.0]], "atoms_A": [["Si", 2.199, 7.617, 11.164], ["Si", 5.497, 1.904, 11.164], ["Si", -1.099, 5.713, 11.164], ["Si", 2.199, 0.0, 11.164], ["Si", 2.199, 3.809, 11.164], ["Ni", 1.099, 5.713, 10.387], ["Ni", 4.398, 0.0, 10.387], ["Ni", 4.398, 3.809, 10.387], ["Ni", -2.199, 7.617, 10.387], ["Ni", 1.099, 1.904, 10.387], ["Si", 3.298, 5.713, 9.61], ["Si", 0.0, 0.0, 9.61], ["Si", 0.0, 3.809, 9.61], ["Si", 0.0, 7.617, 9.61], ["Si", 3.298, 1.904, 9.61], ["Si", 4.398, 0.0, 8.055], ["Si", 4.398, 3.809, 8.055], ["Si", -2.199, 7.617, 8.055], ["Si", 1.099, 1.904, 8.055], ["Si", 1.099, 5.713, 8.055], ["Ni", 0.0, 7.617, 7.277], ["Ni", 3.298, 1.904, 7.277], ["Ni", 3.298, 5.713, 7.277], ["Ni", 0.0, 0.0, 7.277], ["Ni", 0.0, 3.809, 7.277], ["Si", 2.199, 7.617, 6.5], ["Si", 5.497, 1.904, 6.5], ["Si", -1.099, 5.713, 6.5], ["Si", 2.199, 0.0, 6.5], ["Si", 2.199, 3.809, 6.5], ["Si", 3.32, 5.725, 29.111], ["Si", 0.022, 0.013, 29.111], ["Si", 0.022, 3.821, 29.111], ["Si", 0.022, 7.63, 29.111], ["Si", 3.32, 1.917, 29.111], ["Ni", 1.121, 5.725, 29.888], ["Ni", 4.419, 0.013, 29.888], ["Ni", 4.419, 3.821, 29.888], ["Ni", -2.177, 7.63, 29.888], ["Ni", 1.121, 1.917, 29.888], ["Si", 2.221, 7.63, 30.665], ["Si", 5.519, 1.917, 30.665], ["Si", -1.078, 5.725, 30.665], ["Si", 2.221, 0.013, 30.665], ["Si", 2.221, 3.821, 30.665], ["Si", 4.419, 3.821, 32.22], ["Si", -2.177, 7.63, 32.22], ["Si", 1.121, 1.917, 32.22], ["Si", 1.121, 5.725, 32.22], ["Si", 4.419, 0.013, 32.22], ["Ni", 2.221, 3.821, 32.998], ["Ni", 2.221, 7.63, 32.998], ["Ni", 5.519, 1.917, 32.998], ["Ni", -1.078, 5.725, 32.998], ["Ni", 2.221, 0.013, 32.998], ["Si", 3.32, 5.725, 33.775], ["Si", 0.022, 0.013, 33.775], ["Si", 0.022, 3.821, 33.775], ["Si", 0.022, 7.63, 33.775], ["Si", 3.32, 1.917, 33.775], ["Si", 4.402, 3.809, 17.374], ["Si", -2.192, 7.62, 17.296], ["Si", 1.124, 1.907, 17.308], ["Si", 1.106, 5.715, 17.295], ["Si", 4.402, 0.006, 17.374], ["Ni", 3.3, 1.909, 16.524], ["Ni", 3.302, 5.721, 16.548], ["Ni", 0.011, 0.002, 16.546], ["Ni", 0.011, 3.816, 16.546], ["Ni", 0.004, 7.618, 16.548], ["Si", 5.506, 1.91, 15.915], ["Si", -1.096, 5.714, 15.882], ["Si", 2.206, 0.005, 15.873], ["Si", 2.206, 3.814, 15.873], ["Si", 2.203, 7.627, 15.882], ["Si", 3.304, 5.711, 14.288], ["Si", 0.006, -0.001, 14.287], ["Si", 0.006, 3.812, 14.287], ["Si", 0.006, 7.622, 14.288], ["Si", 3.304, 1.905, 14.28], ["Ni", 2.204, 3.811, 13.474], ["Ni", 2.202, 7.615, 13.481], ["Ni", 5.502, 1.906, 13.486], ["Ni", -1.096, 5.718, 13.482], ["Ni", 2.204, 0.001, 13.474], ["Si", 4.405, 3.81, 12.728], ["Si", -2.197, 7.62, 12.724], ["Si", 1.103, 1.906, 12.728], ["Si", 1.101, 5.713, 12.725], ["Si", 4.405, 0.002, 12.728], ["Si", 4.411, 0.001, 22.96], ["Si", 4.41, 3.83, 22.96], ["Si", -2.182, 7.626, 22.884], ["Si", 1.124, 1.915, 22.892], ["Si", 1.116, 5.726, 22.884], ["Ni", 2.222, 0.012, 23.749], ["Ni", 2.222, 3.815, 23.749], ["Ni", 2.216, 7.627, 23.749], ["Ni", 5.513, 1.913, 23.726], ["Ni", -1.082, 5.721, 23.749], ["Si", 3.32, 1.913, 24.403], ["Si", 3.315, 5.723, 24.376], ["Si", 0.02, 0.009, 24.362], ["Si", 0.02, 3.817, 24.362], ["Si", 0.016, 7.624, 24.375], ["Si", 2.216, 7.623, 25.991], ["Si", 5.514, 1.916, 25.984], ["Si", -1.082, 5.731, 25.991], ["Si", 2.215, 0.014, 25.992], ["Si", 2.214, 3.819, 25.991], ["Ni", 0.018, 7.634, 26.807], ["Ni", 3.316, 1.916, 26.809], ["Ni", 3.316, 5.719, 26.807], ["Ni", 0.019, 0.012, 26.797], ["Ni", 0.019, 3.82, 26.798], ["Si", 4.418, 0.012, 27.544], ["Si", 4.418, 3.819, 27.544], ["Si", -2.182, 7.628, 27.54], ["Si", 1.116, 1.916, 27.542], ["Si", 1.116, 5.725, 27.54], ["Cl", 4.429, 3.835, 19.446], ["Cl", -2.169, 7.638, 20.807], ["Cl", 1.106, 1.914, 20.816], ["Cl", 1.13, 9.502, 19.446], ["Cl", 1.129, 5.712, 20.807]]}, "run_times": ["r²SCAN relaxation of a bulk crystal, in our DFT code (3 atoms): 9 s on 16 vCPUs (AMD EPYC).", "r²SCAN relaxation of the bulk crystals on their common plane lattice, in our DFT code (3 atoms): 6 s on 16 vCPUs (AMD EPYC).", "search for the stack's forms with the learned potentials PET-MAD-XS and PET-MAD, 4 runs (125 atoms): 1,936 to 2,606 s each on 16 vCPUs (AMD EPYC, Intel Xeon).", "r²SCAN relaxation of the stack, in our DFT code, 14 runs (122 to 128 atoms): 127 to 1,603 s each on 16 vCPUs (AMD EPYC, Intel Xeon).", "r²SCAN single point of a strained bulk crystal, in our DFT code (3 atoms): 24 s on 16 vCPUs (Intel Xeon).", "r²SCAN single point, in our DFT code, 3 runs (125 atoms): 619 to 1,427 s each on 32 vCPUs (AMD EPYC, Intel Xeon).", "search for the weakest cut with the learned potentials PET-MAD-XS and PET-MAD, 2 runs (125 atoms): 319 to 326 s each on 16 vCPUs (AMD EPYC).", "r²SCAN relaxation of one of the parted halves, in our DFT code, 12 runs (60 to 65 atoms): 51 to 213 s each on 16 vCPUs (AMD EPYC, Intel Xeon).", "r²SCAN single point, in our DFT code, 2 runs (62 to 63 atoms): 786 to 1,101 s each on 16 vCPUs (Intel Xeon).", "PBEsol relaxation of a bulk crystal, in our DFT code (3 atoms): 8 s on 16 vCPUs (AMD EPYC).", "PBEsol single point, in our DFT code, 2 runs (62 to 63 atoms): 416 to 648 s each on 16 vCPUs (Intel Xeon).", "RPBE relaxation of a bulk crystal, in our DFT code (3 atoms): 15 s on 16 vCPUs (AMD EPYC).", "RPBE single point, in our DFT code, 2 runs (62 to 63 atoms): 576 to 721 s each on 16 vCPUs (Intel Xeon).", "PBEsol single point, in our DFT code (125 atoms): 808 s on 32 vCPUs (AMD EPYC 9755).", "RPBE single point, in our DFT code (125 atoms): 270 s on 32 vCPUs (AMD EPYC).", "r²SCAN transmission in our DFT code, 3 runs (215 atoms): 737 to 780 s each on 32 vCPUs (AMD EPYC).", "PBEsol transmission in our DFT code (215 atoms): 1,100 s on 32 vCPUs (AMD EPYC).", "LAK transmission in our DFT code (215 atoms): 1,911 s on 32 vCPUs (Intel Xeon).", "LAK transmission in our DFT code (215 atoms): 545 s on one H100.", "r²SCAN transmission in our DFT code, 2 runs (215 atoms): 407 to 433 s each on one H100."]}